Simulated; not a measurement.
{"formula": "Sr2MgPt4Sn3", "space_group": "P-4m2", "property": "surface energy and work function", "of": {"face": "(0 0 1)", "terminations": ["Sn, with 2 Pt at 1.37 Å beneath it as cut", "Sr, with Pt at 1.37 Å beneath it as cut"]}, "method": {"name": "r²SCAN on a slab", "program": "dft", "known_error": "In our r²SCAN tests, work functions were 0.2 eV too low on average and up to 0.7 (37 faces of 16 crystals), and five elements' mean surface energies within 21% of measurement; compounds' are untested."}, "notes": ["The surface stress is rough: in our test on one face of a metal, it went from 0.8 to 1.9 N/m with the mesh and the thickness.", "The cut breaks 19.0 Sr–Pt (3.50 Å), 19.0 Sr–Sn (3.49 Å) and 4.7 Pt–Sn (2.64 Å) bonds per nm², for the two new faces together.", "The slab's two sides differ, so its energy and stress are their means, and any pair of numbers is in the order of the terminations.", "The slab is bare and stoichiometric. A learned potential (PET-OMat) chose its cut and starting positions, from which r²SCAN relaxed it, with its middle held. A reconstruction may have been missed, and no other thickness was tried.", "The values leave out spin–orbit coupling."], "values": {"mean_surface_energy_J_per_m2": 0.98, "work_function_eV": [4.31, 2.05], "mean_tensile_surface_stress_averaged_over_directions_N_per_m": 0.9, "outer_atoms_move_out_from_slab_middle_A": [{"Sn": -0.06}, {"Sr": -0.29}]}, "structure": {"cell": {"a": 4.592, "c": 10.83}, "sites": [["Sr", "2g", 0, 0.5, 0.2566], ["Mg", "1a", 0, 0, 0], ["Pt", "1c", 0.5, 0.5, 0.5], ["Pt", "1d", 0, 0, 0.5], ["Pt", "2g", 0, 0.5, 0.8699], ["Sn", "1b", 0.5, 0.5, 0], ["Sn", "2g", 0, 0.5, 0.6262]], "relaxed_in": "r²SCAN", "starting_structure": "a calculated one from the Alexandria database", "slab": {"atoms": 10, "thickness_A": 10.8, "surface_cell": {"a": 4.59, "b": 4.59, "gamma": 90.0}}}, "ground_state": {"method": "r²SCAN", "program": "dft", "energy_above_hull_meV_per_atom": 26, "magnetic_order": "none"}, "notes_on_the_results": {"notes": ["Another cut of this face gives 0.98 J/m², as the mean of its two sides."]}, "run_times": {"this_property": ["The learned potential PET-OMat, first guess at the structure, which DFT may not use (10 atoms): 11 s on 4 vCPUs (AMD EPYC).", "The learned potential PET-OMat, screening and relaxations of candidate slabs, 3 runs (at most 112 atoms): from 66 s (1 face) to 6.2 min (13 faces) on 16 vCPUs (Intel Xeon), summing to 9.2 min.", "r²SCAN relaxation in a fixed cell, 5 runs (cell with vacuum): from 15 s (10 atoms, 64 k-points, 4 steps) to 66 s (30 atoms, 32 k-points, 5 steps) on 16 vCPUs (AMD EPYC), summing to 3.5 min.", "r²SCAN single point, 8 runs: from 13 s (10 atoms, 864 k-points) to 66 s (30 atoms, 60 k-points, cell with vacuum) on 16 vCPUs, summing to 5.3 min.", "r²SCAN single point (10 atoms, 144 k-points, cell with vacuum): 2.6 min on 4 vCPUs (Intel Xeon).", "Together these used 5.0 vCPU-hours.", "These runs were for 5 cuts of its faces together."]}}